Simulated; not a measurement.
{"formula": "YAsP4", "space_group": "P2_1/m", "property": "surface energy and band edges", "of": {"face": "(0 1 0)", "termination": "half a plane of YAs, with P at 1.54 Å beneath it as cut"}, "method": {"name": "r²SCAN on a slab, with HSE06 for the band edges that are marked so", "program": "dft", "known_error": "In our tests on ten faces, ionisation energies were on average 0.4 eV off in HSE06 and 0.8 in r²SCAN, and up to 1.1 and 1.7 too low (MgO), and seven faces' affinities 0.3 and 0.4 eV off on average, and up to 0.9 and 1.2; the surface energy is untested."}, "notes": ["The band edges are the crystal's own, and leave out the face's states in the gap.", "The cut leaves half of one plane on each side, and a face that ends in a whole plane can have very different values.", "The cut breaks 11.3 Y–P (2.95 to 3.02 Å) and 3.8 As–P (2.32 Å) bonds per nm², for the two new faces together.", "The slab is bare and stoichiometric. A learned potential (PET-OMat) chose its cut and starting positions, from which r²SCAN relaxed it, with its middle held. A reconstruction may have been missed."], "caution": "Some of these results are doubtful; see the notes after them.", "values": {"surface_energy_J_per_m2": 0.92, "ionisation_energy_eV": 5.06, "electron_affinity_eV": 4.62, "ionisation_energy_hse06_eV": 5.36, "electron_affinity_hse06_eV": 4.58, "gap_at_face_eV": 0.04, "filled_surface_states_above_valence_top_eV": 0.4, "tensile_surface_stress_averaged_over_directions_N_per_m": 1.0, "outer_atoms_move_out_from_slab_middle_A": {"As": 0.35, "Y": -0.57}}, "structure": {"cell": {"a": 5.004, "b": 9.553, "c": 5.418, "beta": 101.84}, "sites": [["Y", "2e", 0.014, 0.25, 0.1562], ["As", "2e", 0.7368, 0.25, 0.6109], ["P", "4f", 0.2887, 0.0255, 0.9042], ["P", "4f", 0.3827, 0.0886, 0.5481]], "relaxed_in": "r²SCAN", "starting_structure": "a calculated one, made by putting other elements into a structure from the Materials Project or the Crystallography Open Database and relaxing it with the learned potential PET-OMat", "slab": {"atoms": 72, "thickness_A": 28.7, "surface_cell": {"a": 5.42, "b": 10.01, "gamma": 78.2}}}, "ground_state": {"method": "r²SCAN", "program": "dft", "energy_above_hull_meV_per_atom": 15, "magnetic_order": "none"}, "notes_on_the_results": {"notes": ["Relaxing moves Y atoms by up to 1.2 Å, so the values are of a face that has rearranged, and may no longer end as it was cut.", "Another cut of this face gives 0.91 J/m², as the mean of its two sides.", "The remaining notes are on the crystal's structure and ground state.", "In r²SCAN, a gap as narrow as this crystal's is often half the real one, or less."]}, "run_times": {"this_property": ["The learned potential PET-OMat, first guess at the structure, which DFT may not use (12 atoms): 8 s on 4 vCPUs (Intel Xeon).", "The learned potential PET-OMat, screening and relaxations of candidate slabs, 4 runs (at most 128 atoms): from 75 s (1 face) to 4.4 min (14 faces) on 16 vCPUs, summing to 9.0 min.", "r²SCAN relaxation in a fixed cell (36 atoms, 12 k-points, cell with vacuum, 5 steps): 1.8 min on 4 vCPUs (Intel Xeon Platinum 8488C).", "r²SCAN relaxation in a fixed cell, 7 runs (cell with vacuum): from 36 s (24 atoms, 25 k-points, 7 steps) to 3.5 min (72 atoms, 15 k-points, 11 steps) on 16 vCPUs (Intel Xeon), summing to 8.3 min.", "r²SCAN single point, 7 runs: from 15 s (24 atoms, 12 k-points, cell with vacuum) to 59 s (36 atoms, 15 k-points, cell with vacuum) on 4 vCPUs (Intel Xeon), summing to 3.2 min.", "r²SCAN single point, 12 runs: from 10 s (12 atoms, 770 k-points) to 2.4 min (36 atoms, 110 k-points, cell with vacuum) on 16 vCPUs, summing to 7.7 min.", "r²SCAN single point with band energies, 4 runs (cell with vacuum): from 58 s (36 atoms, 36 k-points, bands at 38 k-points) to 2.7 min (72 atoms, 18 k-points, bands at 22 k-points) on 16 vCPUs (Intel Xeon), summing to 6.3 min.", "r²SCAN single point with band energies, 2 runs (12 atoms, bands at 1 k-point): 14 s (64 k-points) and 18 s (90 k-points) on 4 vCPUs (Intel Xeon).", "HSE06 single point with band energies (12 atoms, 64 k-points, bands at 4 k-points): 32 s on 16 vCPUs (Intel Xeon).", "HSE06 single point, 4 runs (cell with vacuum): from 42 s (24 atoms, 12 k-points) to 77 s (48 atoms, 6 k-points) on 16 vCPUs, summing to 4.2 min.", "Together these used 10 vCPU-hours.", "These runs were for 4 cuts of its faces together."]}}